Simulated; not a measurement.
{"formula": "Ca3CuAu", "space_group": "C2/m", "property": "Bader charges", "method": {"name": "r²SCAN, with Bader's analysis of the density", "program": "our DFT code", "known_error": "In our tests on over 100 crystals, our DFT code's and VASP's mean charges of an element differed by 0.01 e in the median, and by about 0.3 e at most, in perchlorates, where our DFT code's match a calculation with all the electrons."}, "notes": ["Sites are numbered by element in the order of the structure's list, and are given only where an element's atoms differ by 0.05 e or more.", "A Bader charge is not an oxidation state: in a salt it's usually smaller, and in an alloy it also counts how the atoms share the space.", "Our own script averages the atoms' charges, and gives any maximum of the density on a bond between two like atoms of a non-metal or metalloid to those atoms.", "Electrons between the atoms, as in an electride, count as an atom's unless the density has a maximum there.", "The values leave out spin–orbit coupling."], "values": {"mean_charges_e": {"Ca": 1.17, "Cu": -1.45, "Au": -2.06}, "charges_of_unlike_sites_e": {"Ca1": 1.28, "Ca2": 1.34, "Ca3": 0.9}, "mean_basin_volumes_Å3": {"Ca": 19.2, "Cu": 33.1, "Au": 46.4}}, "structure": {"cell": {"a": 15.885, "b": 4.118, "c": 8.386, "beta": 90.14}, "sites": [["Ca", "4i", 0.0523, 0, 0.182], ["Ca", "4i", 0.2396, 0, 0.8183], ["Ca", "4i", 0.3948, 0, 0.4322], ["Cu", "4i", 0.217, 0, 0.4479], ["Au", "4i", 0.4006, 0, 0.0708]], "relaxed_in": "r²SCAN", "starting_structure": "a calculated one from the Alexandria database"}, "ground_state": {"method": "r²SCAN", "program": "our DFT code", "energy_above_hull_meV_per_atom": 52, "magnetic_order": "none"}, "run_times": {"this_property": ["Our DFT code, r²SCAN single point with Bader charges (10 atoms, 384 k-points): 25 s on 16 vCPUs (Intel Xeon)."]}}